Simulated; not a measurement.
{"film": "amorphous In–Ga oxide (In:Ga = 3:1)", "defect": "one added H", "method": "Plane-wave PAW DFT in VASP 6.6.1, with the potentials In_d, Ga_d_GW, Zn, O and H, at 450 eV, in a periodic amorphous cell of about 72 metal atoms, made self-consistent at the one k-point (¼, ¼, ¼). Each run begins with a rough one in PBEsol, which in a charged cell gives a BRMIX warning, as it starts from neutral atoms. Every run is a single point at a structure that r²SCAN relaxed in our DFT code, in a cell that a learned potential had quenched. A defect's structure is a minimum from a search about one site. It needn't be the lowest there, nor its charge the stable one. The cell has one defect for about 100 O, and a uniform background cancels any charge. Its O are matched to the perfect film's by the least movement, which also names any vacant site, and a distance from the defect is from the nearest of that site and its H. r²SCAN and LAK are meta-GGAs, and HSE06 is a screened hybrid. A quadrupole coupling, as NMR sees it, is C_Q = eQV_zz/h, where V_zz is the largest principal value in size of the electric field gradient at the nucleus, with the atoms at rest and no spin. η is that tensor's asymmetry, from 0 to 1, and near 1 the sign of C_Q means little. Q is 2.85783 for ²H, −25.58 for ¹⁷O, 772 for ¹¹⁵In, 107 for ⁷¹Ga and 122 for ⁶⁷Zn, in mb (Pyykkö, Mol. Phys. 116, 1328, 2018), the last good to 8%. The cores are frozen, so their polarisation is left out. The atoms described are any H, any hydroxyl's O, the nearest metal to any H on metal and, where electrons are trapped, the nearby metal or pair of metals whose spheres gain most s electrons in r²SCAN. Beside an H, those must also match the metals that hold the electrons in our DFT code. If that leaves no O or no metal, the most changed one is added, which is that within 4 Å whose 1s level the defect moves most, up or down. In, Ga and Zn count as bonded to O within 2.65, 2.35 and 2.5 Å, and to H within 2.45, 2.2 and 2.25, and H to O within 1.3.", "film's_making": "The film is modelled by 8 cubic, periodic and stoichiometric cells of 180 atoms, with no surface and no hydrogen of their own. A learned potential cooled each from a melt, at 10 K/ps from 1,900 to 700 K, at no pressure. r²SCAN relaxed the cells to zero pressure, though a cube keeps a shear stress of about 1 GPa, and aged them: it put a vacancy (neutral, and +2) or a proton at each O, or a hydride beside each metal atom, relaxed, undid that and relaxed again, and kept any form that was over 0.04 eV lower with no O–O or metal–metal bond. A wider search can still find lower ones. A sputtered or ALD film isn't made so, and its structure may differ.", "known_errors": "Against PySCF's r²SCAN with all electrons in 11 small molecules, the gradients at In, Ga and Zn were on average 10 to 12% too small with the usual potentials, and 2 to 4% with semicore ones, which free the next s and p shells. With either they were about 4% too small at O, and 3% too large at H. In four cells of amorphous InGaZnO₄, semicore potentials raised In's by 10%, Ga's by 9% and Zn's by 4%. No value here is corrected for that. In five defects' cells with the usual potentials, a cutoff of 600 eV or four k-points moved an element's in r²SCAN by under 1% on average. No larger cell was tried, and no second code has repeated a film.", "lab_check": "Against seven measured couplings of Zn, Ga and O in crystalline oxides and hydroxides, r²SCAN's median miss was 20%, which misses our bar of 15%, LAK's 20% and HSE06's 18%. r²SCAN's were 20 to 26% too small at three Ga, 43% at the one Zn, and up to 17% too large at three O. With semicore potentials, which we tried afterwards, its median miss was 18%. We found none at In or H, or in a film.", "series": "Quadrupole couplings: added H atoms in amorphous In–Ga oxide (In:Ga = 3:1)", "cell": {"name": "cell 7, site 99", "atoms_with_no_defect": "In54 Ga18 O108", "side_Å": 13.26, "film's_density_g/cm³": 6.51}, "charge": "−1", "hydrogen_is": "a hydroxyl", "atoms_within_4_Å_of_the_defect_or_described_below,_by_their_numbers_in_this_cell,_xyz_in_Å": "H 180: 0.00 0.00 0.00; O 164: 0.73 0.59 0.25; O 99: -0.79 -1.63 -1.58; O 136: -2.19 1.16 -0.26; O 100: 0.83 -2.20 0.89; In 43: 1.58 -0.52 1.89; O 102: -0.57 -0.09 2.53; Ga 60: -0.81 2.46 -0.66; O 167: 0.05 1.67 -2.10; In 19: 2.16 1.17 -1.37; In 42: 1.11 -2.33 -1.20; O 82: 1.66 -0.66 -2.39; In 53: -2.26 0.99 1.84; In 12: -0.51 -0.18 -3.09; O 95: -1.08 3.04 1.23; Ga 63: -0.40 -3.34 1.62; O 73: 0.78 3.64 -0.55; O 155: -2.18 -3.00 1.48; In 50: 3.59 2.52 0.73", "about_this_form": ["Its H is bonded as at charge +1, and metals nearby trap the two further electrons. Except in Ga-rich films with no In, such forms nearly always lie over their site's form at +1 in HSE06, even with the Fermi level at the conduction edge."], "nuclei": [{"nucleus": "²H of atom 180", "is": "a hydroxyl's H", "neighbours_(and_how_many_O_each_metal_has)": "nearest O at 0.973 and 2.40 Å; its O has In at 2.16 Å (6 O), In at 2.24 Å (4 O)", "C_Q_MHz": {"r²SCAN": 0.278, "LAK": 0.277, "HSE06": 0.28}, "η": {"r²SCAN": 0.03, "LAK": 0.03, "HSE06": 0.03}}, {"nucleus": "¹⁷O of atom 164", "is": "a hydroxyl's O", "neighbours_(and_how_many_O_each_metal_has)": "In at 2.16 Å (6 O), In at 2.24 Å (4 O); H at 0.973 Å", "from_the_defect_Å": 0.97, "in_the_perfect_film": "In at 2.03 Å (6 O), In at 2.09 Å (5 O), In at 2.16 Å (6 O)", "moved_from_there_Å": 1.63, "in_the_perfect_film_in_r²SCAN": {"C_Q_MHz": 6.3, "η": 0.3}, "C_Q_MHz": {"r²SCAN": -6.59, "LAK": -6.91, "HSE06": -6.54}, "η": {"r²SCAN": 0.43, "LAK": 0.37, "HSE06": 0.49}}, {"nucleus": "¹¹⁵In of atom 19", "is": "a metal with a share of the trapped electrons", "neighbours": "O at 2.15, 2.24, 2.29 and 2.29 Å; nearest metal In at 2.88 Å", "from_the_defect_Å": 2.81, "in_the_perfect_film": "O at 2.03, 2.10, 2.13, 2.40, 2.45 and 2.51 Å; nearest metal In at 3.29 Å", "moved_from_there_Å": 0.52, "s_electrons_gained_in_r²SCAN": 0.13, "in_the_perfect_film_in_r²SCAN": {"C_Q_MHz": -345, "η": 0.93}, "C_Q_MHz": {"r²SCAN": -341, "LAK": -354, "HSE06": -365}, "η": {"r²SCAN": 0.56, "LAK": 0.52, "HSE06": 0.54}}, {"nucleus": "¹¹⁵In of atom 50", "is": "a metal with a share of the trapped electrons", "neighbours": "O at 2.13, 2.20, 2.22 and 2.37 Å; nearest metal In at 2.88 Å", "from_the_defect_Å": 4.44, "in_the_perfect_film": "O at 2.09, 2.13, 2.14, 2.15 and 2.17 Å; nearest metal In at 3.20 Å", "moved_from_there_Å": 0.36, "s_electrons_gained_in_r²SCAN": 0.11, "in_the_perfect_film_in_r²SCAN": {"C_Q_MHz": 186, "η": 0.55}, "C_Q_MHz": {"r²SCAN": 211, "LAK": 216, "HSE06": 225}, "η": {"r²SCAN": 0.9, "LAK": 0.99, "HSE06": 0.92}}], "other_atoms_within_4_Å": {"columns": "the atom (and its neighbours), its distance from the defect in Å, C_Q in MHz in the perfect film in r²SCAN, the same here in r²SCAN, LAK and HSE06, and η here in r²SCAN", "rows": ["O 99 (In3) 2.40 4.47 3.70 3.35 3.94 0.20", "O 136 (In2Ga) 2.50 4.57 4.20 3.88 4.34 0.26", "O 100 (In2Ga) 2.51 6.45 6.02 5.59 6.26 0.10", "In 43 (6 O) 2.52 -230 -268 -267 -281 0.83", "O 102 (In2Ga) 2.59 5.36 4.95 4.56 5.22 0.77", "Ga 60 (5 O) 2.67 19.5 22.6 22.9 23.2 0.50", "O 167 (In3Ga) 2.69 2.47 2.72 2.61 2.78 0.45", "In 42 (5 O) 2.85 -267 -256 -253 -268 0.88", "O 82 (In4) 2.98 2.86 2.63 2.48 2.72 0.28", "In 53 (5 O) 3.08 160 169 168 181 0.99", "In 12 (6 O) 3.14 -244 -203 -200 -214 0.96", "O 95 (In2Ga2) 3.45 1.76 1.63 1.50 1.68 0.69", "Ga 63 (4 O) 3.73 -11.8 -12.2 -12.2 -12.6 0.36", "O 73 (InGa2) 3.76 5.09 4.60 4.39 4.84 0.20", "O 155 (In2Ga) 3.99 4.53 4.37 3.96 4.63 0.54"]}, "run_times": ["r²SCAN ground state, with core levels and field gradients, in VASP, 2 runs (180 to 181 atoms): 572 to 654 s each on 16 vCPUs (Intel Xeon).", "LAK ground state, with core levels and field gradients, in VASP (181 atoms): 949 s on 16 vCPUs (Intel Xeon).", "HSE06 ground state, with core levels and field gradients, in VASP (181 atoms): 2,677 s on 16 vCPUs (Intel Xeon)."]}